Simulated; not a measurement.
{"formula": "Sr4V2O4(Se2O5)(SeO3)4", "space_group": "Fdd2", "property": "a calculation that gave no result", "of": "a U for most anions' p and metals' d shells, and the gap", "method": {"name": "ACBN0, starting from the crystal as relaxed in r²SCAN", "program": "Octopus 16.4", "in_general": "ACBN0 gives most anions' p shells and most metals' filled or filling d shells a U, from their Hartree–Fock energy, self-consistently in PBEsol without spin–orbit coupling. Its orbitals aren't orthogonalised, which can change gaps by 1 eV. A magnet starts from its ground state's order, and its orbitals' states aren't searched. On 67 crystals, four magnetic, our tests missed measured gaps by 0.5 eV on average, and by up to 2.4. Our own scripts read the gaps from them."}, "notes": ["Its times may leave out other runs that it had begun."], "structure": {"cell": {"a": 12.15, "b": 25.342, "c": 12.896}, "sites": [["Sr", "16b", 0.1076, 0.2142, 0], ["Sr", "16b", 0.1209, 0.3775, 0.9769], ["V", "16b", 0.1072, 0.1303, 0.2554], ["Se", "16b", 0.0992, 0.0617, 0.9579], ["Se", "16b", 0.1082, 0.4497, 0.7235], ["Se", "16b", 0.1233, 0.0235, 0.507], ["O", "8a", 0, 0, 0.44], ["O", "16b", 0.0156, 0.4236, 0.5312], ["O", "16b", 0.0339, 0.4056, 0.7978], ["O", "16b", 0.0388, 0.2131, 0.5551], ["O", "16b", 0.0474, 0.0524, 0.8367], ["O", "16b", 0.0585, 0.165, 0.1596], ["O", "16b", 0.0696, 0.0504, 0.6146], ["O", "16b", 0.0703, 0.1546, 0.3978], ["O", "16b", 0.0768, 0.2166, 0.802], ["O", "16b", 0.0808, 0.3279, 0.46], ["O", "16b", 0.0871, 0.3706, 0.1891]], "relaxed_in": "r²SCAN", "starting_structure": "a measured one from the Crystallography Open Database"}, "notes_on_the_results": {"notes": ["The calculation was stopped at our limit on time or memory, which doesn't show that ACBN0 fails here."]}, "run_times": {"this_calculation": ["Octopus, PBEsol ACBN0 self-consistent DFT+U ground state, unfinished (66 atoms, 2×2×2 k-mesh, 84×52×52 real-space grid): 9.8 h on 60 vCPUs (Intel Xeon)."]}}